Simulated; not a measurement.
{"formula": "Ru", "space_group": "P6_3/mmc", "property": "the elastic constants, and the bulk, shear and Young's moduli", "method": {"name": "small strains, starting from the crystal as relaxed in vdW-DF3-opt2", "program": "VASP 6.6.1", "run_in": "vdW-DF3-opt2", "as_run": ["VASP strained the relaxed crystal, in vdW-DF3-opt2."], "in_general": "The cell is strained slightly along each independent direction, its atoms are relaxed, and the elastic constants are read from the stresses, in the ground state's own method and magnetic order. The moduli are Hill's means for a dense polycrystal at 0 K. They say how a perfect crystal gives at first, and nothing of when it yields or breaks. Our DFT code, VASP or ABINIT gives the forces and stresses, and our own scripts fit the constants to them. Outside our DFT code they also relax the atoms, and they correct VASP's stress for its cutoff."}, "notes": ["VASP strained the relaxed crystal, in vdW-DF3-opt2."], "values": {"bulk_modulus_in_GPa": 331, "shear_modulus_in_GPa": 205, "Young's_modulus_in_GPa": 510}, "structure": {"cell": {"a": 2.707, "c": 4.27}, "sites": [["Ru", "2c", "1/3", "2/3", 0.25]], "relaxed_in": "vdW-DF3-opt2", "starting_structure": "a measured one from the Crystallography Open Database"}, "notes_on_the_results": {"notes": ["Elastic constants in GPa (atoms relaxed under strains of about 2%, x along a and y in the plane of a and b): C₁₁ = 597, C₁₂ = 194, C₁₃ = 182, C₃₃ = 673, C₄₄ = 195.", "A polycrystal, by Hill's mean: bulk modulus 331 GPa, shear modulus 205 GPa, Young's modulus 510 GPa, Poisson's ratio 0.24."]}, "run_times": {"this_calculation": ["The learned potential PET-OMat, finite-difference Hessian to precondition DFT's relaxation, 4 runs (2 atoms): 1 to 12 s each on 4 vCPUs (AMD EPYC), summing to 25 s.", "VASP, vdW-DF3-opt2 relaxation in a fixed cell for the elastic constants, 4 runs (2 atoms, 17,100 k-points): from 60 s (1 step) to 10 min (2 steps) on 16 vCPUs (AMD EPYC), summing to 20 min.", "Together these used 5.2 vCPU-hours."]}}